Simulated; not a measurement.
{"formula": "C18H24MgN2O10", "space_group": "P-1", "property": "band gap", "method": {"name": "HSE06, without phonons or spin–orbit coupling, but for the values that name the coupling", "program": "dft", "known_error": "In our tests on crystals of molecules or rare-gas atoms, HSE06's gap was 2 to 4.6 eV narrower than our G₀W₀'s and 3.8 narrower than one measured band gap, though 0.3 above one edge of absorption."}, "notes": ["HSE06's band edges were sought on its k-mesh, at points where the ground state's bands lie at or near their edges, and where its own levels pointed to a narrower gap. So a place that symmetry doesn't fix is usually taken from those bands, and is only rough.", "Coordinates of k are in the reciprocal axes of the conventional cell."], "values": {"band_gap_eV": 4.17, "gap_type": "indirect, but nearly direct", "valence_top_at": "zone-boundary point k = (0, 0.5, 0)", "conduction_bottom_at": "near k = (0.06, 0.2, 0.3)", "least_direct_gap_eV": 4.18, "least_direct_gap_at": "near k = (0.01, 0.27, 0.31)", "band_gap_with_spin_orbit_eV": 4.17}, "structure": {"cell": {"a": 6.604, "b": 8.958, "c": 9.526, "alpha": 112.99, "beta": 100.09, "gamma": 94.81}, "sites": [["N", "2i", 0.126, 0.6858, 0.2457], ["H", "2i", 0.0774, 0.7584, 0.1898], ["H", "2i", 0.0827, 0.7501, 0.7746], ["H", "2i", 0.076, 0.121, 0.4675], ["H", "2i", 0.2174, 0.2962, 0.1447], ["H", "2i", 0.2439, 0.3827, 0.9197], ["H", "2i", 0.2569, 0.9009, 0.8079], ["H", "2i", 0.2371, 0.0087, 0.6535], ["H", "2i", 0.2582, 0.5984, 0.9677], ["H", "2i", 0.2941, 0.3195, 0.4128], ["H", "2i", 0.3276, 0.4688, 0.7964], ["H", "2i", 0.3575, 0.1558, 0.1094], ["H", "2i", 0.3327, 0.5897, 0.4551], ["Mg", "1a", 0, 0, 0], ["C", "2i", 0.0024, 0.4527, 0.7818], ["C", "2i", 0.2206, 0.4751, 0.8733], ["C", "2i", 0.2389, 0.1611, 0.5272], ["C", "2i", 0.329, 0.0989, 0.6307], ["C", "2i", 0.3379, 0.7343, 0.3214], ["C", "2i", 0.362, 0.2734, 0.4968], ["C", "2i", 0.3738, 0.9366, 0.193], ["C", "2i", 0.4286, 0.6742, 0.4285], ["C", "2i", 0.4605, 0.8526, 0.2929], ["O", "2i", 0.0542, 0.4418, 0.2639], ["O", "2i", 0.1091, 0.869, 0.8049], ["O", "2i", 0.1805, 0.8989, 0.1279], ["O", "2i", 0.2405, 0.1974, 0.0622], ["O", "2i", 0.4936, 0.0447, 0.1795]], "relaxed_in": "r²SCAN+rVV10", "starting_structure": "a measured one from the Crystallography Open Database"}, "ground_state": {"method": "r²SCAN+rVV10", "program": "dft", "energy_above_hull_meV_per_atom": 116, "band_gap_eV": 3.43, "magnetic_order": "none"}, "notes_on_the_results": {"notes": ["At their nearest, the two edges' k-points lie 0.25 Å⁻¹ apart.", "Spin–orbit coupling doesn't change the gap in r²SCAN on this structure, and so is taken not to change HSE06's.", "The remaining notes are on the crystal's structure and ground state.", "Its volume ends 6% smaller than in the measured structure from which it began. The calculation leaves out thermal and zero-point expansion."]}, "run_times": {"this_property": ["HSE06 single point with band energies (55 atoms, 12 k-points, bands at 10 k-points): 92 s on 16 vCPUs (Intel Xeon).", "r²SCAN single point, 2 runs (55 atoms): 13 s (96 k-points) and 15 s (36 k-points) on 16 vCPUs.", "r²SCAN single point with band energies, 2 runs (55 atoms, 36 k-points): 17 s (bands at 63 k-points) and 18 s (bands at 91 k-points) on 16 vCPUs (AMD EPYC).", "r²SCAN+SOC single point with band energies (55 atoms, 36 k-points, with a search for the band edges over many further k-points): 25 s on 16 vCPUs (AMD EPYC).", "Together these used 48 vCPU-minutes.", "Of these, the runs added for a study of the band edges with spin–orbit coupling (methods run: r²SCAN, r²SCAN+SOC) used 23 vCPU-minutes.", "A calculation may also rest on runs that weren't added for it."]}}